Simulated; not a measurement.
{"formula": "C15H10F3NO2", "space_group": "P2_1", "property": "spin–orbit splittings at the band edges", "method": {"name": "r²SCAN with spin–orbit coupling", "program": "dft", "known_error": "In our tests on 11 semiconductors with no atom heavier than tellurium, r²SCAN's split-off energies were typically 5% under the measured ones (in Carrier and Wei, arXiv:cond-mat/0403409), while its gaps are usually too narrow, and its spin splittings have had only one test against measurement (Sakano et al., arXiv:1205.3005)."}, "notes": ["The bands, and so the gap, were made self-consistent with spin–orbit coupling, with no atom moved.", "Coordinates of k are in the reciprocal axes of the conventional cell.", "The remaining notes are on the crystal's structure and ground state.", "In a crystal of molecules, the gap in r²SCAN+rVV10 was typically 35 to 45% narrower than by G₀W₀ in our tests."], "structure": {"cell": {"a": 8.556, "b": 5.58, "c": 12.506, "beta": 99.79}, "sites": [["C", "2a", 0.017, 0, 0.0975], ["C", "2a", 0.0315, 0.5358, 0.2819], ["C", "2a", 0.0289, 0.6865, 0.8398], ["C", "2a", 0.0839, 0.3426, 0.2184], ["C", "2a", 0.071, 0.4021, 0.5946], ["C", "2a", 0.0874, 0.8897, 0.3939], ["C", "2a", 0.1381, 0.7039, 0.3358], ["C", "2a", 0.1322, 0.0607, 0.7131], ["C", "2a", 0.1753, 0.9664, 0.0923], ["C", "2a", 0.1821, 0.2378, 0.6449], ["C", "2a", 0.1977, 0.7187, 0.8396], ["C", "2a", 0.2443, 0.3022, 0.2129], ["C", "2a", 0.2892, 0.1185, 0.1504], ["C", "2a", 0.3453, 0.2531, 0.6139], ["C", "2a", 0.4515, 0.0722, 0.8901], ["H", "2a", 0.0742, 0.3848, 0.9463], ["H", "2a", 0.109, 0.5402, 0.5439], ["H", "2a", 0.1708, 1.0226, 0.4317], ["H", "2a", 0.211, 0.821, 0.0443], ["H", "2a", 0.2626, 0.6912, 0.3303], ["H", "2a", 0.3363, 0.4119, 0.2589], ["H", "2a", 0.3805, 0.2315, 0.8977], ["H", "2a", 0.4141, 0.0939, 0.1473], ["H", "2a", 0.4499, 0.947, 0.9566], ["H", "2a", 0.4267, 0.6216, 0.1135], ["O", "2a", 0.3027, 0.5985, 0.8935], ["O", "2a", 0.3962, 0.9552, 0.7874], ["N", "2a", 0.2366, 0.9072, 0.777], ["F", "2a", 0.3409, 0.3913, 0.5246], ["F", "2a", 0.3997, 0.0384, 0.5874], ["F", "2a", 0.4573, 0.3529, 0.6898]], "relaxed_in": "r²SCAN+rVV10", "starting_structure": "a measured one from the Crystallography Open Database"}, "values": {"r²SCAN_gap_without_the_coupling_eV": 3.01, "r²SCAN_gap_with_the_coupling_eV": 3.01, "valence_top_at": "Γ", "conduction_bottom_at": "near k = (0.5, 0.17, 0)", "valence_spin_splitting_meV": 0, "valence_spin_splitting_coefficient_α_eV_Å": "under 0.05", "conduction_spin_splitting_meV": 0}, "ground_state": {"method": "r²SCAN+rVV10", "program": "dft", "energy_above_hull_meV_per_atom": 326, "magnetic_order": "none"}, "notes_on_the_results": {"notes": ["Without the coupling, neither edge is a threefold level that lies clear of the other bands, so no split-off energy is given.", "Spins at the valence edge: the band's two branches lie within 1 meV of each other. Near Γ they have no splitting that is linear in k, or one with a coefficient under 0.05 eV Å.", "Spins at the conduction edge: the band's two branches lie within 1 meV of each other. The edge lies 0.188 Å⁻¹ from the zone-boundary point k = (0.5, 0, 0), where time reversal makes them meet, and 6.6 meV lower than the band there. That is more than the splitting, so the edge has been moved by something else, and no linear coefficient describes it."]}, "run_times": {"this_property": ["r²SCAN single point, 2 runs (62 atoms): 6 s (18 k-points) and 21 s (72 k-points) on 16 vCPUs (AMD EPYC).", "r²SCAN single point with band energies, 2 runs (62 atoms, 18 k-points): 16 s (bands at 19 k-points) and 24 s (bands at 56 k-points) on 16 vCPUs (AMD EPYC).", "r²SCAN+SOC single point with band energies (62 atoms, 18 k-points, with a search for the band edges over many further k-points): 3.6 min on 16 vCPUs (Intel Xeon).", "Together these used 75 vCPU-minutes."]}}